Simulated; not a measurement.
{"formula": "RuSbP", "space_group": "P2_1/c", "property": "Mössbauer parameters", "of": {"nucleus": "99Ru"}, "method": {"name": "r²SCAN", "program": "dft", "known_error": "In our tests its isomer shifts missed 11 measured ones by 0.06 mm/s on average, of a range of 1.9."}, "notes": ["The parameters are for atoms at rest. Velocities are for the γ ray of 89.4 keV. The coupling is eQVzz, for the excited level's tabulated quadrupole moment Q of +231 mb (Stone, IAEA, INDC(NDS)-0833, 2021).", "The isomer shift is against Ru metal, from the density at the nucleus by a straight line that is fitted to the measured shifts of 11 sites. Four of those are complex ions, which we calculated in salts of our own choice. We haven't compared this nucleus's calculated couplings with measured ones.", "Spin–orbit coupling is left out, which can move the gradients at and beside Sb. In our tests it moved some heavy elements' by next to nothing, and Bi's in Bi₂Se₃ by over half.", "Where the asymmetry is near 1, the signs and Vzz's axis say little."], "values": {"sites": {"Ru": {"isomer_shift_mm_per_s": -0.29, "quadrupole_coupling_mm_per_s": 0.19, "Vzz_1e21_V_per_m2": 2.4, "asymmetry": 0.85, "Vzz_axis": "at 36° to its shortest bond (to P)"}}}, "structure": {"cell": {"a": 6.164, "b": 6.219, "c": 6.204, "beta": 109.62}, "sites": [["Ru", "4e", 0.1991, 0.0179, 0.1938], ["Sb", "4e", 0.3528, 0.6186, 0.1393], ["P", "4e", 0.1446, 0.1489, 0.8339]], "relaxed_in": "r²SCAN", "starting_structure": "a calculated one from the Alexandria database"}, "ground_state": {"method": "r²SCAN", "program": "dft", "energy_above_hull_meV_per_atom": 102, "magnetic_order": "none"}, "notes_on_the_results": {"notes": ["By Löwdin's projections, Ru's d orbitals hold 7.48 electrons, and dxy + dx²−y² − (dxz + dyz)/2 − dz² is +0.07, with z along the axis of Vzz. These counts move charge from anions to cations, so they compare only between sites with like neighbours, and to about 0.03 electron. A positive imbalance makes Vzz more positive, but uneven p orbitals, which aren't counted, often outweigh it."]}, "run_times": {"this_property": ["r²SCAN single point with electric field gradients, 2 runs (12 atoms): 12 s (810 k-points) and 15 s (392 k-points) on 16 vCPUs.", "r²SCAN single point (12 atoms, 392 k-points): 26 s on 16 vCPUs (Intel Xeon).", "Together these used 14 vCPU-minutes."]}}